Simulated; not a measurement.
{"formula": "ScRhIr2B2", "space_group": "Cmmm", "property": "Mössbauer parameters", "of": {"nucleus": "193Ir"}, "method": {"name": "r²SCAN", "program": "dft", "known_error": "These runs use the DFT code's usual PAW data, as the ground state did."}, "notes": ["The hyperfine field rests on the calculated magnetic order, leaves out its orbital and dipolar parts, which can be as large, and isn't given as a value. It has hardly been tested at this nucleus, and may be several times off.", "Spin–orbit coupling is left out, which can move the gradients at and beside Ir. In our tests it moved some heavy elements' by next to nothing, and Bi's in Bi₂Se₃ by over half.", "The gradients are those of the magnetic state, whose order, uneven filling of the orbitals or slight distortion can give a site a gradient or an asymmetry that the structure's symmetry forbids.", "Where the asymmetry is near 1, the signs and Vzz's axis say little.", "The remaining notes are on the crystal's structure and ground state.", "r²SCAN can give a metal moments that are too large, or that the real one lacks, and can choose the wrong order."], "caution": "The crystal's structure or ground state is in some doubt; see the notes after the results.", "structure": {"cell": {"a": 5.528, "b": 9.498, "c": 2.912}, "sites": [["Sc", "2a", 0, 0, 0], ["Rh", "2c", 0.5, 0, 0.5], ["Ir", "4f", 0.25, 0.25, 0.5], ["B", "4i", 0, 0.3341, 0]], "relaxed_in": "r²SCAN", "starting_structure": "a calculated one, made by putting other elements into a structure from the Materials Project or the Crystallography Open Database and relaxing it with the learned potential PET-OMat"}, "values": {"sites": {"Ir": {"isomer_shift_mm_per_s": -0.07, "quadrupole_splitting_mm_per_s": 1.47, "Vzz_1e21_V_per_m2": 8.32, "asymmetry": 0.97, "contact_hyperfine_field_T": null}}}, "ground_state": {"method": "r²SCAN", "program": "dft", "energy_above_hull_meV_per_atom": 63, "magnetic_order": "antiferromagnetic", "kind_of_order_is_decided_in_this_method": false}, "notes_on_the_results": {"notes": ["The parameters are for atoms at rest. Velocities are for the γ ray of 73 keV. The splitting has the sign of eQVzz, for the ground level's tabulated quadrupole moment Q of +751 mb (Stone, IAEA, INDC(NDS)-0833, 2021).", "At Ir the asymmetry is so near 1 that the quadrupole splitting and Vzz have no sign.", "At Ir the calculation gives a contact hyperfine field of zero.", "By Löwdin's projections in the DFT code, Ir's d orbitals hold 7.87 electrons, and dxy + dx²−y² − (dxz + dyz)/2 − dz² is +0.26, with z along the axis of Vzz. These counts move charge from anions to cations, so they compare only between sites with like neighbours, and to about 0.03 electron. A positive imbalance makes Vzz more positive, but uneven p orbitals, which aren't counted, often outweigh it.", "The isomer shift is against Ir metal, from the density at the nucleus by a straight line that is fitted to the measured shifts of 7 sites. So few sites make the known error itself unsure, and five of them are complex ions, which we calculated in salts of our own choice.", "The remaining notes are on the crystal's structure and ground state.", "The magnetic order is undecided, since the lowest states are too close to rank with confidence."]}, "run_times": {"this_property": ["r²SCAN single point with electric field gradients (12 atoms, 1,200 k-points, spin-polarised): 30 s on 16 vCPUs (AMD EPYC).", "r²SCAN single point with electric field gradients on a coarser k-mesh as a check (12 atoms, 576 k-points, spin-polarised): 78 s on 4 vCPUs (Intel Xeon).", "r²SCAN single point (12 atoms, 576 k-points, spin-polarised): 44 s on 16 vCPUs (AMD EPYC).", "Together these used 25 vCPU-minutes."]}}